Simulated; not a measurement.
{"formula": "EuAl4", "space_group": "I4/mmm", "property": "magnetic moments under pressure", "method": {"name": "r²SCAN, from cells of slightly less and more volume with the shape and atoms relaxed, at 0 K", "program": "dft", "known_error": "In our tests of r²SCAN on three strongly magnetic metals, the net moment's fall with pressure was within 12% of the measured one in two of them, but three times too small in YFe₂, and in 29 crystals whose d ln m/d ln V was 1 or more, another meta-GGA found no magnetic order in half, and typically differed by a factor of two in the rest."}, "notes": ["The remaining notes are on the crystal's structure and ground state.", "r²SCAN puts Eu's filled 4f levels too high, which narrows the gap of a compound of divalent Eu or closes it, and its volume can be 5% too small.", "r²SCAN can choose the wrong magnetic order in a metal."], "caution": "Some of these results are doubtful; see the notes after them.", "structure": {"cell": {"a": 4.339, "c": 11.163}, "sites": [["Eu", "2a", 0, 0, 0], ["Al", "4d", 0, 0.5, 0.25], ["Al", "4e", 0, 0, 0.3859]], "relaxed_in": "r²SCAN", "starting_structure": "a calculated one from the Materials Project"}, "values": {"log_moment_slope_with_log_volume": -0.06, "hydrostatic_bulk_modulus_GPa": 60.3}, "ground_state": {"method": "r²SCAN", "program": "dft", "energy_above_hull_meV_per_atom": 0, "magnetic_order": "ferromagnetic", "kind_of_order_is_decided_in_this_method": false}, "notes_on_the_results": {"notes": ["With 2% less and more volume (steps of 0.02 in ln V), and the shape and atoms relaxed, in the same magnetic order, the pressure changes by +1.26 and −1.15 GPa, which is a bulk modulus of 60.3 GPa. Each 1% of volume changes a by 0.39% and c by 0.21%.", "The integral of the spin density's size, which is 1.48 μB per atom, changes by +0.11% when squeezed and by −0.14% when stretched, so d ln m/d ln V is −0.06. The net moment doesn't change.", "Its elastic constants didn't settle whether the structure is mechanically stable, and these results are for it with its symmetry kept.", "The remaining notes are on the crystal's structure and ground state.", "The magnetic order is undecided, since the lowest states are too close to rank with confidence."]}, "run_times": {"this_property": ["r²SCAN relaxation in a fixed cell, 5 runs (5 atoms, 864 k-points, spin-polarised): from 8 s (1 step) to 12 s (3 steps) on 16 vCPUs (AMD EPYC), summing to 49 s."]}}